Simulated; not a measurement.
{"formula": "Eu2Tl3In", "space_group": "P3m1", "property": "Mössbauer parameters", "of": {"nucleus": "151Eu"}, "method": {"name": "r²SCAN", "program": "dft", "known_error": "In our tests its isomer shifts missed 26 measured ones by 1.3 mm/s on average, of a range of 14."}, "notes": ["The parameters are for atoms at rest. Velocities are for the γ ray of 21.54 keV. The coupling is eQVzz, for the ground level's tabulated quadrupole moment Q of +903 mb (Stone, IAEA, INDC(NDS)-0833, 2021). A site's number counts its element's sites in the structure's order.", "The isomer shift is against EuF₃, from the density at the nucleus by a straight line that is fitted to the measured shifts of 26 sites. It spreads the shifts of Eu(II) about half as widely again as they are measured. For Eu(III) it has held only in oxides and a fluoride. Beside Cl and Br, r²SCAN left that ion partly divalent, and its shift 4 mm/s too low. We haven't compared this nucleus's calculated couplings with measured ones.", "Spin–orbit coupling is left out, which can move the gradients at and beside Eu, Tl and In. In our tests it moved some heavy elements' by next to nothing, and Bi's in Bi₂Se₃ by over half.", "The gradients are those of the magnetic state, whose order, uneven filling of the orbitals or slight distortion can give a site a gradient or an asymmetry that the structure's symmetry forbids.", "In a metal, Eu that is really trivalent or of intermediate valence can come out too nearly divalent, with a shift that is several mm/s too low.", "A range runs over a site's atoms, which the magnetic state makes differ.", "The remaining notes are on the crystal's structure and ground state.", "r²SCAN puts Eu's filled 4f levels too high, which narrows the gap of a compound of divalent Eu or closes it, and its volume can be 5% too small.", "r²SCAN can choose the wrong magnetic order in a metal."], "values": {"sites": {"Eu1": {"isomer_shift_mm_per_s": -11.2, "quadrupole_coupling_mm_per_s": {"from": -0.56, "to": -0.45}, "Vzz_1e21_V_per_m2": {"from": -0.44, "to": -0.36}, "asymmetry": {"from": 0.46, "to": 0.69}, "Vzz_axis": "along c"}, "Eu2": {"isomer_shift_mm_per_s": -11.0, "quadrupole_coupling_mm_per_s": {"from": 0.18, "to": 0.21}, "Vzz_1e21_V_per_m2": {"from": 0.143, "to": 0.17}, "asymmetry": {"from": 0.43, "to": 0.66}}}, "mean_isomer_shift_mm_per_s": -11.1}, "structure": {"cell": {"a": 5.053, "c": 8.018}, "sites": [["Eu", "1a", 0, 0, 0], ["Eu", "1a", 0, 0, 0.4994], ["Tl", "1b", "1/3", "2/3", 0.2021], ["Tl", "1b", "1/3", "2/3", 0.7951], ["Tl", "1c", "2/3", "1/3", 0.305], ["In", "1c", "2/3", "1/3", 0.7072]], "relaxed_in": "r²SCAN", "starting_structure": "a calculated one from the Open Quantum Materials Database"}, "ground_state": {"method": "r²SCAN", "program": "dft", "energy_above_hull_meV_per_atom": 4, "magnetic_order": "antiferromagnetic"}, "notes_on_the_results": {"notes": ["At Eu1, a coarser mesh of k-points changes the quadrupole coupling by 0.04 mm/s.", "At Eu2, a coarser mesh of k-points changes the quadrupole coupling by 0.03 mm/s.", "No hyperfine field is given, since in our tests at Eu and Gd its contact part was 3 to 8 times the whole measured field.", "The remaining notes are on the crystal's structure and ground state.", "Spin–orbit coupling takes the ground state's density of states at the Fermi level from 0.21 to 0.25 per eV per atom."]}, "run_times": {"this_property": ["r²SCAN single point with electric field gradients, 2 runs (24 atoms, spin-polarised): 74 s (120 k-points) and 6.5 min (256 k-points) on 16 vCPUs."]}}